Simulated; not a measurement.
{"formula": "Ag4SiSe4", "space_group": "Cm", "property": "refractive index and optical absorption", "method": {"name": "r²SCAN by independent particles, moved to HSE06's gap, without excitons, local fields, phonons or spin–orbit coupling", "program": "dft", "known_error": "In our tests on 54 crystals with direct gaps over 1.2 eV, it missed the refractive index measured below the gap by 3% on average, while Abbe numbers were about a quarter too high, and absorption near the edge was often only half the measured."}, "notes": ["The onsets share the error of HSE06's gap. In our tests on 80 compounds of Cu or Ag, HSE06 missed the measured gap by 0.35 eV on average, and was usually too narrow.", "The remaining notes are on the crystal's structure and ground state.", "r²SCAN puts Cu's and Ag's filled d levels too high, so such a compound's gap is typically 0.6 to 1.1 eV too narrow, and can close."], "structure": {"cell": {"a": 9.113, "b": 9.029, "c": 6.656, "beta": 131.39}, "sites": [["Ag", "2a", 0, 0, 0], ["Ag", "2a", 0.2468, 0, 0.5721], ["Ag", "4b", 0.3015, 0.2133, 0.3019], ["Si", "2a", 0.5915, 0, 0.2852], ["Se", "2a", 0.5701, 0, 0.6115], ["Se", "2a", 0.9228, 0, 0.5276], ["Se", "4b", 0.4251, 0.2002, 0.0069]], "relaxed_in": "r²SCAN", "starting_structure": "a calculated one from the Alexandria database"}, "values": {"refractive_index_at_long_wavelengths": 2.93, "electronic_permittivity": 8.6, "refractive_index_at_589_nm": 3.68, "refractive_index_at_589_nm_by_polarisation": {"at 24° from c": 3.35, "along b": 3.54, "at 18° from a": 4.11}, "birefringence_at_long_wavelengths": 0.308, "birefringence_at_589_nm": 0.764, "abbe_number": null, "onset_of_direct_absorption_at_1_per_μm_eV": 1.6, "onset_above_band_gap_eV": 0.64, "onset_of_direct_absorption_at_10_per_μm_eV": 2.14, "direct_absorption_at_589_nm_per_μm": 8.6, "efficiency_of_an_ideal_solar_cell_0.5_μm_thick_by_direct_absorption_percent": 16.0}, "ground_state": {"method": "r²SCAN", "program": "dft", "energy_above_hull_meV_per_atom": 76, "magnetic_order": "none"}, "notes_on_the_results": {"notes": ["Every transition is moved up by 0.43 eV, which makes the least direct gap 1.41 eV, as in HSE06. The band gap in HSE06 is 0.96 eV, and without phonons nothing is absorbed between the two.", "The transition across r²SCAN's least direct gap, at Γ, is weak: its Kane energy 2|p|²/m is 0.83 eV, as a mean over polarisations. The first transition at that point whose mean Kane energy is 1 eV or more lies 0.58 eV higher.", "Some polarisation reaches 1 per μm at 1.44 eV, and at 1.95 eV all of them do, a spread of 0.51 eV. The first polarisation lies along b and the last at 24° from c, 90° apart.", "Up to 8 eV, the mean ε₂, smoothed by 0.1 eV, has a peak of 9.4 at 4.6 eV.", "Light of 589 nm lies above the direct gap, so the index there is the real part of a complex one, which we haven't tested and which can change fast with the wavelength. The mean index doesn't rise from 656 nm to 486, where it is 3.47 and 3.29, so it has no Abbe number.", "Sunlight (AM1.5G) offers 50.6 mA/cm² above the band gap of 0.96 eV, of which a film 500 nm thick on a mirror, with no reflection at its front, absorbs 26.7 by direct transitions. With only the radiative loss of a perfect absorber with that gap, a film's efficiency would be 16.0%. With so indirect a gap a real film also absorbs with a phonon's help, as silicon does, and could be far more efficient."]}, "run_times": {"this_property": ["HSE06 single point with band energies (9 atoms, 75 k-points, bands at 7 k-points): 35 s on 16 vCPUs (AMD EPYC).", "HSE06 single point (9 atoms, 75 k-points): 28 s on 16 vCPUs (AMD EPYC).", "r²SCAN single point with independent-particle optics (9 atoms, 160 k-points, 111 bands, k·p interpolation between the k-points): 92 s on 4 vCPUs (AMD EPYC).", "r²SCAN single point with independent-particle optics (9 atoms, 160 k-points, 1 k-point for the optics, 14 empty bands): 46 s on 4 vCPUs (AMD EPYC).", "Together these used 26 vCPU-minutes."]}}